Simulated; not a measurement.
{"property": "core-level binding energies and their shifts (XPS)", "surface": "α-cristobalite SiO₂(101) with 4.9 single silanols per nm²", "species": "What this step leaves on the surface.", "step": "Co-reactant's ligand exchange, on α-cristobalite SiO₂(101) with 4.9 single silanols per nm²: first CoCp₂ binds at O–H and loses Cp as CpH; and in this step H₂O₂ replaces the grafted group's Cp with OOH, releasing CpH", "equation": "O–Co(C₅H₅)* + H₂O₂ → O–Co(OOH)* + CpH", "notation": "A star marks what is bound to the surface. The atoms before a grafted atom count the surface's hydrogens that its ligands have taken, and it may be bonded to more. Cp is cyclopentadienyl.", "molecules": ["CoCp₂, bis(cyclopentadienyl)cobalt", "H₂O₂, hydrogen peroxide", "CpH, cyclopentadiene"], "structure_from": "r²SCAN+rVV10 in our DFT code relaxed it, after a search with a learned potential. Nothing here shows that the step occurs, and the product may have lower forms.", "series": ["Core levels after a step on α-cristobalite SiO₂(101) with 4.9 single silanols per nm²: first M(C₅H₅)₂ binds at O–H and loses Cp as CpH; and in this step H₂O₂ replaces the grafted group's Cp with OOH, releasing CpH, changing the central atom M", "Core levels after a step on α-cristobalite SiO₂(101) with 4.9 single silanols per nm²: first CoCp₂ binds at O–H and loses Cp as CpH; and in this step HY replaces the grafted group's Cp with Y, releasing CpH, changing the molecule HY"], "slab": "The slab was cut from the bulk crystal, with two sheets of tetrahedra. Its lowest layers are held at the bulk's places, and their cut bonds are capped with H. Its top was annealed with the learned potential PET-MAD-S 1.6, and r²SCAN+rVV10 then chose among several forms. Here its cell has 66 O, 32 Si, 16 H and Co in all, on 1.63 nm², which makes 0.61 of the added species per nm².", "definition": "A binding energy is the energy that takes one electron out of that atom's core shell, with the other electrons relaxed and the nuclei held, as in the main line of an X-ray photoelectron spectrum (XPS). It counts from the clean face's vacuum level, with the substrate's own lines held where they are on the clean face, as spectra are aligned in practice. A measured spectrum counts from the sample's Fermi level, and so lies several eV lower, so it's the distances between the lines here, the substrate's included, that compare with one. A shift is this line less the other, so that a positive one is a higher binding energy. Its initial-state part is the change in the depth of the shell's Kohn–Sham level without a hole, and its final-state part is the rest, which is negative where the hole is better screened. Satellites, multiplets and vibrations are left out.", "method": "Plane-wave PAW DFT in VASP 6.6.1, in r²SCAN, HSE06 and PBEsol, all on that one structure, with a cutoff of 450 eV, real-space projectors, Gaussian smearing of 0.05 eV, the Γ point, and the Coulomb kernel cut off across the vacuum. The PAW files are O, Si_GW, H and Co. Each energy is the difference of two self-consistent total energies, with and without the hole (ΔSCF). The hole is spherical and has no spin, and the rest of the core is frozen. The runs are spin-polarised, with the total moment held at 3 μB. The electron leaves the slab. Our own classical correction turns the thin slab, with a hole in every cell, into a thick solid with one hole. It treats the hole as a charge in a layered dielectric (after Komsa and Pasquarello, Phys. Rev. Lett. 110, 095505, 2013), whose permittivity is the slab's own answer to a field in r²SCAN. With a hole the bands' fillings are held, with few or no empty bands, so VASP's warnings of too few bands and of their order are expected. The energy is minimised until a step gains under 3 meV, or for at most 21 steps (twice, if those still gain over 30), in PBEsol from the ground state's orbitals, and then in each other functional from the last one's. That aims at the state which grows out of the ground state, though where the hole pulls an empty level down, electrons can drift into it. Charges are Bader's, from critic2, and count the hole's own. They're only a rough guide to a shift, since a hole makes its atom's basin swell, and the border between two atoms of one element moves easily. So a species' gain of Bader electrons overstates what the hole draws from the slab, most of all where its atom is bonded to the surface. A bond here is a distance within about 0.4 Å of the sum of two covalent radii.", "scale": "The calculation gives only differences, so each functional is made to match one measured line of each element, which no shift depends on: Co 2p3/2 at 778.06 eV from the Fermi level in CoTe₂ (as given by Shelke et al., 2025), with HSE06 made to match r²SCAN on CoCp(CO)2 gas instead; O 1s at 539.9 eV in H2O gas (as given by Ozaki et al., 2016); Si 2p3/2 at 107.1 eV in SiH4 gas (our estimate from the 107.3 eV that Ozaki et al., 2016 give for Si 2p, which we take for the doublet's centre). ", "known_errors": "Our lab check was on OH, water and small molecules on oxides, half of them on TiO₂. r²SCAN missed 14 measured shifts between two lines of one element in one sample by 0.30 eV on average, or 11% of their mean size (HSE06 by 0.31 eV and PBEsol by 0.29 eV), and by 1.1 at most, and had the right sign in 14 of the 14 of 0.2 eV or more. It missed 4 distances between lines of unlike elements by 0.34 eV on average, or 0.16% (HSE06 by 0.26 eV and PBEsol by 0.53 eV), and by 0.5 at most. That met our own marks. It had no case like this one, with such a species on this sort of substrate, so these values' errors may be larger. A transition metal's own line in a compound is less sure: r²SCAN missed 6 measured shifts of Ti, Cr, Fe and Co between gases by 0.45 eV on average, or 18% (HSE06 by 0.30 eV). The scale of Co is set in a metallic crystal, and carries over to other materials less well. On such scales r²SCAN's binding energies of gases were off from measurements by -0.1 to +0.1 eV for Sn, -1.2 to -0.3 eV for Ti, -1.1 to -0.3 eV for Cr, +0.3 to +0.4 eV for Fe and +0.2 to +0.9 eV for Co (at most 0.3%), and no other element was tested. A distance between such a line and another element's has that error too, and shifts between like compounds should be surer. On the molecules by which we chose the PAW files, r²SCAN's shifts differed on average from those of all-electron PySCF, whose whole core relaxes, by 0.04 eV for Co (5%; 2 molecules; 0.17 eV in the final-state part alone), 0.03 eV for O (2%; 8 molecules; 0.05 eV in the final-state part alone) and 0.18 eV for Si (7%; 6 molecules; 0.11 eV in the final-state part alone). In tests on a few insulators and semiconductors, a line moved by 0.03 eV on average and 0.16 at most with the holes twice as far apart, at the same coverage (21 holes, in PBEsol); by 0.03 eV on average and 0.10 at most with a thicker slab (9 holes, in PBEsol); by 0.01 eV on average and 0.08 at most with a finer k-mesh (15 holes, in PBEsol); by 0.03 eV on average and 0.13 at most with a cutoff of 600 eV and exact projectors (9 holes, in r²SCAN). Between our thin slabs of one compound, the distance of the substrate's own lines from each other varies by up to about 0.4 eV (0.7 in SrTiO₃). No shift of a surface species from a free molecule was checked against measurements, and such a one also has the error of the face's vacuum level. The lines are for this coverage, and include the field of the species in the other cells. In three PBEsol tests outside metals, a quarter of the coverage moved a line by 0.14 to 0.37 eV, or 14 to 27% of the species' change to the vacuum level. A line also depends on its structure: bonds 0.02 Å shorter moved one molecule's Hf 4f by 0.22 eV.", "doubts_on_the_structure": ["Each line's atom is described by its bonds in the structure that was used."], "substrate": {"about": "Its own lines are of a hole on one atom near the clean slab's middle, which is only 4 Å under its outermost atoms, moved by their initial-state shifts to the mean of that element's atoms there.", "binding_energy_eV": {"Si 2p3/2": {"r²SCAN": 108.64, "HSE06": 108.69, "PBEsol": 108.4}, "O 1s": {"r²SCAN": 537.97, "HSE06": 537.95, "PBEsol": 537.94}}, "electronic_permittivity_in_the_slab's_middle_in_r²SCAN": 2.2, "change_of_the_vacuum_level_from_the_clean_face's_in_r²SCAN_eV": 0.15}, "lines": [{"line": "Co 2p3/2", "atom": "Co1", "which_is": "Co in CoHO2, bonded to O, and to 2 O of the surface", "atoms_like_it_with_itself": 1, "bond_lengths_ang": {"O": [1.81], "surface O": [1.82, 2.13]}, "height_over_the_clean_face's_outermost_heavy_atom_ang": 0.4, "doubt": "Its energy was slow to settle, probably as electrons drifted into a level that the hole pulls down. So every functional's value may include some or all of that transfer, and a measured line may be split, or lie higher. The atom has a moment, so its measured line is split by the hole's spin, and this is only about the mean of those parts. The functionals differ by over 1 eV, which is far more than usual.", "binding_energy_eV": {"r²SCAN": 787.03, "HSE06": 788.02, "PBEsol": 786.29}, "shifts": [{"from": "free CoCp(CO)2's Co bonded to 7 C", "eV": {"r²SCAN": 0.55, "HSE06": 1.54, "PBEsol": -0.14}, "initial-state_part_in_r²SCAN_eV": 0.27, "final-state_part_in_r²SCAN_eV": 0.28}], "in_r²SCAN": {"bader_charge_without_and_with_the_hole_e": [1.25, 1.17], "species'_gain_of_bader_electrons_with_the_hole": 0.59, "moment_without_and_with_the_hole_muB": [2.57, 1.54], "correction_for_the_hole's_images_already_included_eV": 2.03}}, {"line": "O 1s", "atom": "O2", "which_is": "O in CoHO2, bonded to H and O", "atoms_like_it_with_itself": 1, "bond_lengths_ang": {"H": [0.97], "O": [1.47]}, "height_over_the_clean_face's_outermost_heavy_atom_ang": 0.7, "binding_energy_eV": {"r²SCAN": 538.37, "HSE06": 538.61, "PBEsol": 538.29}, "shifts": [{"from": "the substrate's own line", "eV": {"r²SCAN": 0.4, "HSE06": 0.66, "PBEsol": 0.35}, "initial-state_part_in_r²SCAN_eV": 0.86, "final-state_part_in_r²SCAN_eV": -0.46}, {"from": "free H2O2's O bonded to H and O", "eV": {"r²SCAN": -2.51, "HSE06": -2.29, "PBEsol": -2.68}, "initial-state_part_in_r²SCAN_eV": -0.18, "final-state_part_in_r²SCAN_eV": -2.33}], "in_r²SCAN": {"bader_charge_without_and_with_the_hole_e": [-0.65, null], "species'_gain_of_bader_electrons_with_the_hole": 0.28, "correction_for_the_hole's_images_already_included_eV": 2.08}}, {"line": "O 1s", "atom": "O3", "which_is": "O in CoHO2, bonded to O and Co", "atoms_like_it_with_itself": 1, "bond_lengths_ang": {"O": [1.47], "Co": [1.81]}, "hydrogen_bonds": ["accepted from O, 1.69 Å from the H"], "height_over_the_clean_face's_outermost_heavy_atom_ang": 1.3, "binding_energy_eV": {"r²SCAN": 537.79, "HSE06": 537.84, "PBEsol": 537.93}, "shifts": [{"from": "the substrate's own line", "eV": {"r²SCAN": -0.18, "HSE06": -0.11, "PBEsol": -0.01}, "initial-state_part_in_r²SCAN_eV": 0.59, "final-state_part_in_r²SCAN_eV": -0.77}, {"from": "free H2O2's O bonded to H and O", "eV": {"r²SCAN": -3.09, "HSE06": -3.05, "PBEsol": -3.04}, "initial-state_part_in_r²SCAN_eV": -0.45, "final-state_part_in_r²SCAN_eV": -2.64}], "in_r²SCAN": {"bader_charge_without_and_with_the_hole_e": [-0.58, -0.32], "species'_gain_of_bader_electrons_with_the_hole": 0.32, "moment_without_and_with_the_hole_muB": [0.15, 0.04], "correction_for_the_hole's_images_already_included_eV": 2.09}}, {"line": "O 1s", "atom": "O4", "which_is": "surface O bonded to H and Si, and to Co of the species", "atoms_like_it_with_itself": 1, "bond_lengths_ang": {"H": [0.97], "Si": [1.66], "species Co": [2.13]}, "height_over_the_clean_face's_outermost_heavy_atom_ang": 0.0, "binding_energy_eV": {"r²SCAN": 539.36, "HSE06": 539.44, "PBEsol": 539.22}, "shifts": [{"from": "the substrate's own line", "eV": {"r²SCAN": 1.39, "HSE06": 1.49, "PBEsol": 1.27}, "initial-state_part_in_r²SCAN_eV": 1.11, "final-state_part_in_r²SCAN_eV": 0.28}], "in_r²SCAN": {"bader_charge_without_and_with_the_hole_e": [-1.46, -0.89], "correction_for_the_hole's_images_already_included_eV": 2.02}}, {"line": "O 1s", "atom": "O5", "which_is": "surface O bonded to Si, and to Co of the species", "atoms_like_it_with_itself": 1, "bond_lengths_ang": {"Si": [1.59], "species Co": [1.82]}, "height_over_the_clean_face's_outermost_heavy_atom_ang": -0.3, "binding_energy_eV": {"r²SCAN": 536.18, "HSE06": 536.2, "PBEsol": 536.23}, "shifts": [{"from": "the substrate's own line", "eV": {"r²SCAN": -1.79, "HSE06": -1.75, "PBEsol": -1.71}, "initial-state_part_in_r²SCAN_eV": -1.17, "final-state_part_in_r²SCAN_eV": -0.62}], "in_r²SCAN": {"bader_charge_without_and_with_the_hole_e": [-1.44, -0.83], "correction_for_the_hole's_images_already_included_eV": 2.01}}], "agreement_of_the_functionals": {"shifts_whose_sign_they_agree_on": 5, "shifts_whose_sign_they_disagree_on": 1, "other_shifts_within_0.1_eV_of_zero_in_one_or_more": 1, "their_mean_span": "0.41 eV, or 29% of the shifts' mean size"}, "clean_face's_top_atoms'_binding_energies_in_r²SCAN_eV": ["O bonded to H and Si, 0.3 Å deep: 538.52", "O bonded to 2 Si, 1.3 Å deep: 538.13", "O bonded to 2 Si, 1.9 Å deep: 538.04", "O bonded to 2 Si, 2.9 Å deep: 537.98"], "structure": {"about": "In Å, with z along the outward normal. The atoms with lines are numbered, and the rest of the species and the slab's nearest atoms follow.", "cell_ang": [[12.857, 0.0, 0.0], [-2.052, 12.692, 0.0], [0.0, 0.0, 20.0]], "atoms": ["Co1 0.00 0.00 0.00", "O2 1.51 2.21 0.30", "O3 0.32 1.56 0.86", "O4 1.97 -0.71 -0.39", "O5 -1.33 -1.02 -0.71", "H 1.15 3.05 -0.02", "H 2.13 -1.66 -0.34", "Si -1.57 -1.62 -2.16", "Si 2.29 0.03 -1.85", "H -1.06 2.32 0.24", "O 0.89 0.80 -2.13", "O -0.16 4.23 -1.70", "O -0.71 -2.98 -2.37", "O -1.10 -0.53 -3.30", "O 2.48 -1.11 -2.97", "O -1.80 2.66 -0.31", "O -3.11 -2.06 -2.47", "O 3.54 1.03 -1.76", "O 2.34 4.39 -2.40", "Si -1.47 3.26 -1.77", "Si 0.87 5.01 -2.67", "O 2.40 -4.01 -0.76", "Si -0.28 0.85 -3.28", "O 4.64 -2.30 -2.17"]}, "run_times": ["the ground state of a slab in VASP, in PBEsol and then r²SCAN and then HSE06, with its answer to a field (115 atoms): 3,948 s on 16 vCPUs (AMD EPYC).", "a core hole of a slab in VASP, in PBEsol and then r²SCAN and then HSE06, 5 runs (115 atoms): 1,228 to 1,833 s each on 16 vCPUs (Intel Xeon)."]}